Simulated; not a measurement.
{"formula": "Y3Zn4Si2", "space_group": "C2/m", "property": "plasma frequency and Fermi velocity", "method": {"name": "r²SCAN", "program": "The DFT code and BoltzTraP2 26.3.1", "known_error": "In our tests on 28 metals, its plasma frequencies missed the measured ones by 13% in the median and were mostly too high, most of all in the magnets Fe and FeSn, at 1.7 and 2.6 times the measured."}, "notes": ["BoltzTraP2 interpolated the bands from 2664 irreducible k-points. The sums over the Fermi surface are at 300 K, without spin–orbit coupling. The plasma frequency is Drude's, unscreened. All electrons are taken to have one mean free path λ, which isn't calculated. Correlations that make electrons heavier are left out."], "structure": {"cell": {"a": 10.633, "b": 4.179, "c": 8.294, "beta": 107.03}, "sites": [["Y", "2a", 0, 0, 0], ["Y", "4i", 0.3261, 0, 0.3457], ["Zn", "4i", 0.0275, 0, 0.3644], ["Zn", "4i", 0.2587, 0, 0.9251], ["Si", "4i", 0.3898, 0, 0.7244]], "relaxed_in": "r²SCAN", "starting_structure": "a calculated one from the Alexandria database"}, "values": {"plasma_frequency_eV": 3.11, "rms_fermi_velocity_1e5_m_per_s": 4.29, "resistivity_times_mean_free_path_1e-16_ohm_m2": 23.5, "lowest_plasma_frequency_eV": 2.18, "highest_plasma_frequency_eV": 3.49, "resistivity_times_mean_free_path_along_best_axis_1e-16_ohm_m2": 18.6, "resistivity_times_mean_free_path_along_worst_axis_1e-16_ohm_m2": 46.3}, "ground_state": {"method": "r²SCAN", "program": "dft", "energy_above_hull_meV_per_atom": 12, "magnetic_order": "none"}, "notes_on_the_results": {"notes": ["The plasma frequency is 3.49 eV at 9° from a, 3.47 along b and 2.18 at 9° from the normal to the ab plane, with a root mean square of 3.11. On their own k-mesh, these sums have 0.39 states per eV and atom at the Fermi level.", "The resistivity times λ is 18.6 × 10⁻¹⁶ Ω m² along b, 19.1 at 8° from a and 46.3 at 8° from the normal to the ab plane, with a harmonic mean of 23.5."]}, "run_times": {"this_property": ["r²SCAN single point with band energies, 7 runs (9 atoms, 240 k-points): from 9 s (bands at 134 k-points) to 56 s (bands at 2,664 k-points) on 16 vCPUs, summing to 2.2 min.", "BoltzTraP2, band interpolation and Boltzmann transport, 4 runs (9 atoms): from 5 s (5 bands, 134 irreducible k-points) to 47 s (6 bands, 2,664 irreducible k-points) on 4 vCPUs (AMD EPYC), summing to 63 s.", "Together these used 40 vCPU-minutes."]}}